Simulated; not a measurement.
{"formula": "Ca3BiRu4O14", "space_group": "R-3m", "property": "refractive index and optical absorption", "method": {"name": "r²SCAN by independent particles, moved to HSE06's gap, without excitons, local fields, phonons or spin–orbit coupling", "program": "dft", "known_error": "Our tests don't cover a spectrum that fails its checks."}, "notes": ["Optical spectrum by independent particles, in the DFT code with r²SCAN, without excitons, local fields, phonons or spin–orbit coupling. Every transition is moved up by 0.67 eV, which makes the least direct gap 0.77 eV, as in HSE06. That is also its band gap.", "The remaining notes are on the crystal's structure and ground state.", "With spin–orbit coupling a gap in r²SCAN is usually too narrow, so it needn't be nearer the real one than the gap without.", "The magnetic orders were compared without spin–orbit coupling, which is strong on Ru, and can change which is lowest.", "r²SCAN can choose the wrong magnetic order, or give one to a crystal that really has none."], "caution": "Some of these results are doubtful; see the notes after them.", "values": {"refractive_index_at_589_nm": null, "onset_of_direct_absorption_at_1_per_μm_eV": null}, "structure": {"cell": {"a": 7.201, "c": 17.653}, "sites": [["Ca", "9d", 0.5, 0, 0.5], ["Bi", "3a", 0, 0, 0], ["Ru", "3b", 0, 0, 0.5], ["Ru", "9e", 0.5, 0, 0], ["O", "6c", 0, 0, 0.1225], ["O", "18h", 0.1314, 0.8686, 0.4403], ["O", "18h", 0.1372, 0.8628, 0.6888]], "relaxed_in": "r²SCAN", "starting_structure": "a guess, made by putting other elements into another crystal's structure, and relaxing or resizing it with learned potentials"}, "ground_state": {"method": "r²SCAN", "program": "dft", "energy_above_hull_meV_per_atom": 0, "magnetic_order": "antiferromagnetic"}, "notes_on_the_results": {"notes": ["The unshifted direct gap is under 0.15 eV. The dipoles grow as one over that gap, and a shift doesn't shrink them, so the absorption near the edge can be far too high. So none of the figures in these notes is given as a value.", "The transition across r²SCAN's least direct gap is weak: its Kane energy 2|p|²/m is 0.13 eV, as a mean over polarisations (0.19 across c and 0.02 along c). No transition at that point up to 3.0 eV higher has a mean Kane energy of 1 eV.", "Averaged over polarisations, absorption reaches 1 per μm (10⁴ cm⁻¹) at 0.77 eV, which is at the band gap of 0.77 eV, and 10 per μm at 1.07 eV. At 589 nm (2.10 eV) it is 49 per μm.", "Some polarisation reaches 1 per μm at 0.77 eV, and at 1.03 eV all of them do, a spread of 0.25 eV. By axis, it is first reached at 0.77 eV across c and 1.03 eV along c.", "Up to 8 eV, the mean ε₂, smoothed by 0.1 eV, has peaks of 18 at 1.3 eV and 13 at 2.0 eV.", "With the ions held, the mean permittivity is 14.80 in the static limit, for a long-wave index of 3.85 and a birefringence of 1.152. At 589 nm the mean refractive index is 3.11 (3.02 across c and 3.39 along c), with a birefringence of 0.401. That photon's energy lies above the direct gap, so the index there is the real part of a complex one, and can change fast with the wavelength. The mean index doesn't rise from 656 nm to 486, where it is 3.43 and 1.94, so it has no Abbe number.", "Sunlight (AM1.5G) offers 56.3 mA/cm² above the band gap of 0.77 eV, of which a film 500 nm thick on a mirror, with no reflection at its front, absorbs 55.6. With only the radiative loss of a perfect absorber with that gap, the film's efficiency would be 25.1%.", "The shift exceeds the gap that it corrects, so the strength of the absorption near the edge is uncertain. In a magnet one shift for all transitions is crude, and those within an ion's own shell, which colour many such crystals, are missing. Its magnetic order, with its orbitals, has less symmetry than the given structure, and so adds to any difference between polarisations. Domains, or warmth, would average that part out. With Bi, spin–orbit coupling could lower the edge by anything from almost nothing to about 1.2 eV, and no value from this spectrum is corrected for that. If p, d or f levels of Bi form a band edge, spin–orbit coupling mixes them, which can brighten a weak or forbidden transition, though not one that parity forbids, and can shrink the spread between polarisations.", "The order of its spins splits polarisations that the given structure makes alike, so the spread of the onsets is unsure, and the birefringence may owe something to that order.", "HSE06 can hold up moments and open a false gap in a compound of a 4d or 5d metal that is really a metal, as many ruthenates and molybdates are.", "The remaining notes are on the crystal's structure and ground state.", "In its magnetic order, a distortion shifts atoms by up to 0.05 Å, which is averaged out in the structure that is given.", "Without a U, the gap in r²SCAN of a compound with moments on an open d shell can be several times too narrow."]}, "run_times": {"this_property": ["HSE06 single point with band energies, 3 runs (44 atoms, 18 k-points, spin-polarised): from 2.1 min (bands at 7 k-points) to 3.7 min (bands at 9 k-points) on 32 vCPUs (AMD EPYC), summing to 8.4 min.", "PBEsol+U single point, 2 runs (44 atoms, 4 k-points, spin-polarised): 17 to 19 s each on 4 vCPUs (AMD EPYC).", "PBEsol+U search for the lowest filling of the orbitals (44 atoms, 4 k-points, spin-polarised, light settings): 2.3 min on 4 vCPUs (AMD EPYC).", "r²SCAN single point with independent-particle optics (44 atoms, 72 k-points, 36-point k-mesh for the optics, 382 bands, k·p interpolation between the k-points, spin-polarised): 4.2 min on 16 vCPUs (AMD EPYC).", "r²SCAN single point with independent-particle optics (44 atoms, 72 k-points, 1 k-point for the optics, 120 empty bands, spin-polarised): 3.5 min on 16 vCPUs (AMD EPYC).", "Together these used 6.7 vCPU-hours."]}}